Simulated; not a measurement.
{"material": "amorphous Ti₆₅Bi₂₀Pb₁₅ oxide", "nominal_atomic_percent": {"Bi": 7.27, "O": 63.64, "Pb": 5.45, "Ti": 23.64}, "how_its_cells_were_made": "The learned potential PET-MAD-S 1.6 cooled 6 melts of about 101 atoms (starting temperature 2900 to 3600 K) at 63 to 80 K/ps, with its pressure corrected to DFT's, to 45% of their starting temperature, and then to 300 K in a few ps. VASP, in r²SCAN+rVV10 without spin, then relaxed each glass's atoms and volume at 0 K. Springs kept the hot anions from pairing. So fast a quench leaves more disorder than a real glass has, and the composition may really crystallise or unmix.", "cell": "Number 4 of 6. One cell's values scatter about the glass's.", "atoms_in_the_cell": {"Bi": 8, "O": 66, "Pb": 6, "Ti": 24}, "structure": {"method": "A learned potential's quench, last relaxed in r²SCAN+rVV10 by our DFT code.", "cubic_cell_side_angstrom": 11.421, "positions_angstrom": {"Bi": [[8.2, 1.28, 0.48], [3.99, 1.17, 0.18], [0.05, 6.41, 3.08], [10.54, 3.2, 8.19], [5.7, 10.31, 8.92], [5.61, 3.22, 5.5], [11.21, 8.79, 10.86], [8.69, 5.99, 9.74]], "O": [[11.35, 9.63, 1.95], [7.49, 5.84, 5.43], [7.7, 7.14, 11.23], [10.78, 3.83, 0.2], [3.54, 3.99, 5.34], [7.97, 3.84, 0.52], [1.81, 7.6, 10.05], [1.75, 2.41, 10.55], [11.41, 10.45, 9.43], [1.4, 7.21, 1.61], [2.94, 2.86, 7.96], [5.42, 6.57, 7.31], [6.21, 10.92, 4.64], [1.41, 11.3, 0.19], [2.94, 2.5, 1.68], [3.54, 5.52, 2.73], [5.45, 4.02, 7.42], [9.11, 9.25, 9.79], [7.31, 9.01, 6.68], [5.6, 5.3, 0.77], [4.45, 3.79, 10.09], [7.61, 11.11, 10.53], [2.48, 0.27, 8.84], [11.11, 1.35, 8.9], [1.45, 0.1, 3.07], [0.4, 2.89, 6.54], [0.99, 6.84, 7.23], [9.95, 0.11, 2.89], [10.24, 8.76, 6.78], [10.82, 6.94, 9.55], [8.16, 7.21, 8.16], [8.88, 1.76, 9.96], [1.39, 5.45, 4.57], [3.12, 5.57, 8.69], [9.34, 8.64, 0.86], [9.03, 8.21, 3.29], [1.76, 2.59, 4.18], [0.71, 4.44, 8.95], [4.36, 10.79, 7.26], [3.9, 7.38, 0.66], [0.22, 1.97, 1.72], [8.81, 3.39, 5.42], [2.65, 1.02, 6.27], [9.87, 6.14, 1.05], [6.55, 7.47, 2.01], [6.74, 4.81, 9.64], [5.28, 1.52, 6.62], [3.99, 0.01, 1.99], [2.18, 4.87, 11.21], [3.97, 9.64, 9.96], [10.11, 11.36, 0.19], [10.24, 6.05, 5.36], [10.11, 4.02, 3.13], [0.68, 8.11, 4.58], [5.1, 0.88, 9.34], [3.33, 8.32, 7.73], [6.07, 9.07, 11.33], [3.44, 10.22, 4.8], [7.77, 10.32, 1.66], [5.9, 2.17, 0.46], [5.53, 7.63, 4.86], [5.15, 6.98, 9.81], [8.82, 10.96, 7.96], [1.26, 4.6, 2.12], [8.19, 5.51, 2.81], [4.34, 1.53, 4.2]], "Pb": [[5.69, 9.73, 2.84], [3.44, 6.78, 6.07], [10.71, 2.02, 4.23], [2.21, 9.38, 2.93], [2.1, 10.14, 6.84], [5.83, 5.8, 3.34]], "Ti": [[2.95, 1.23, 3.04], [9.49, 4.41, 1.41], [0.09, 0.13, 1.55], [5.67, 7.23, 0.17], [8.76, 9.04, 7.79], [2.68, 3.93, 9.6], [8.4, 7.15, 1.86], [6.18, 3.93, 11.24], [2.16, 2.71, 6.13], [5.16, 5.22, 8.66], [9.55, 0.02, 9.51], [2.39, 4.33, 3.68], [7.85, 9.42, 11.34], [3.54, 7.98, 9.48], [3.95, 1.23, 7.96], [9.5, 9.8, 2.42], [11.2, 7.46, 5.99], [2.69, 6.07, 1.16], [1.09, 0.52, 9.89], [1.02, 3.3, 0.72], [4.72, 11.42, 5.37], [8.93, 4.92, 4.64], [0.99, 6.3, 8.96], [6.68, 7.3, 6.22]]}}, "density": {"method": "The volume that VASP's r²SCAN+rVV10 gave after the learned potential's quench.", "known_error": "It was 4% from the measured density (root mean square) in 45 oxide glasses and dense films.", "g_per_cm3": 5.71}, "thermal_conductivity": {"method": "Calculated by the harmonic theory of Allen and Feldman, in r²SCAN+rVV10 without spin, by our plane-wave PAW DFT code. That relaxed the cell's atoms again at its volume, to 0.003 eV/Å, and found its force constants by perturbation theory, at 500 eV and Γ. They were interpolated to 4×4×4 wavevectors, with the long-ranged forces of the Born charges. A mode's diffusivity sums its couplings to the others by the heat flux, and we gave that sum's delta function a Gaussian's standard deviation of 1 meV, which is four spacings of the lower half of the modes. The modes have Bose–Einstein statistics, and the structure is frozen at every temperature. Anharmonicity, the long free paths of sound waves, any electrons' heat and a film's interfaces are left out.", "known_error": "It usually reads low, and it failed its check on films. For about 55 bulk oxide glasses at room temperature, it gave a median 0.8 of the measured value, and 0.65 to 1.1 for eight in ten. About a quarter of those were measured as diffusivities, which we multiplied by our own heat capacities. For 19 oxide and nitride films the median was 0.8 too, but that range was 0.5 to 1.6, and it predicted the changes between one laboratory's films no better than assuming none. In–Zn and In–Ga–Zn oxides read 0.45 to 0.75, and no oxide of Hf or Zr could be checked. Other temperatures are nearly unchecked, and the cold values can be much lower still, as Si₃N₄'s was at 100 K.", "cautions": ["Some of these results are doubtful; see the notes after them."], "at_300_k_w_per_m_k": 0.636, "along_x_y_and_z_at_300_k_w_per_m_k": [0.639, 0.604, 0.666], "by_temperature_w_per_m_k": {"100 K": 0.303, "150 K": 0.426, "200 K": 0.519, "250 K": 0.587, "300 K": 0.636, "400 K": 0.699, "500 K": 0.734, "600 K": 0.756}, "notes_on_the_results": {"cautions": ["In this cell, some interpolated modes away from Γ are imaginary, and are left out."]}}, "dielectric_response": {"method": "Perturbation theory in r²SCAN+rVV10 by our DFT code, on a shifted 2×2×2 mesh, with the ions' part from the harmonic modes at Γ. One soft mode can dominate that part in a cell.", "known_error": "These weren't themselves checked against measurements. In 356 oxide cells both constants were a median 2% above those of a method in VASP, whose static constant erred by about 25% against measured oxides. That one was 1.6 to 1.8 times too high for five of nine films with much La or Zr, and only 0.4 to 0.6 of the four highest measured constants, those of Nb₂O₅, SrTa₂O₆, LaLuO₃ and a bismuth borate.", "electronic_dielectric_constant": 5.04, "static_dielectric_constant": 31.6, "mean_born_charges_e": {"Bi": 4.25, "O": -2.57, "Pb": 3.36, "Ti": 4.81}}, "run_times": ["r²SCAN+rVV10 relaxation, perturbation theory with a field and Allen–Feldman sums in our DFT code (104 atoms): 830 s on 16 vCPUs (AMD EPYC)."]}